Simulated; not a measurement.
{"formula": "Ba5Ta4O15", "space_group": "P-3m1", "property": "point defect", "of": {"defect": "F on O's site", "site": ["O", "6i", 0.1633, 0.8367, 0.3859]}, "method": {"name": "r²SCAN supercell at one k-point, searched from several starting structures in PBEsol, relaxed in VASP, given its energies by single points in our DFT code, corrected for its size, and set against HSE06's band edges", "program": "VASP 6.6.1 for the supercells' structures, with our DFT code for their energies, our DFT code for the band edges and the permittivity, and pydefect 0.10.1 for the correction", "known_error": "Twenty donors' levels were 0.15 eV from measured ones on average, but the seven deeper than 0.1 eV were 0.4 off and the worst 1.4; formation energies were 0.5 eV off for Schottky and Frenkel pairs, nearly all in halides, and a like calculation of neutral oxygen vacancies was 0.8 eV off. All those tests but the oxygen vacancies' had VASP's energies for the supercells, and not our DFT code's. The cells weren't relaxed again in our DFT code, which would usually change the energies only slightly. A capture's relaxation and emission peak are more sensitive to that."}, "notes": ["Charges from +1 to −1 were calculated, in a supercell of 72 atoms whose images lie 10.0 Å apart. There, at one mean-value k-point, away from Γ, VASP relaxed nine defect structures with PBEsol, and then, with r²SCAN, the best at each charge that the defect held. A relaxation stops, often at its first step in the second functional, once it is predicted to gain under 4 meV more in the first or 8 meV in the second, and that gain is counted. One that runs out of steps may have up to 50 meV left. The size correction (after Kumagai and Oba) uses a static permittivity of 19 to 49 by axis. Of three sites it is on the one that is lowest at a charge of +1, by 0.57 and 0.68 eV in PBEsol. Its other charges were started only there, and on another site its levels may differ.", "Only the nearest neighbours are listed, so longer bonds may be left out. In such a compound of Ta, HSE06's gap may be too wide as well as too narrow, and the levels' depths err with it. The edges' error also passes into the formation energies of charged states, and of those with a shallow or localised carrier.", "The remaining notes are on the crystal's structure and ground state.", "In a wide-gap oxide of Ti, V, Nb, Ta, Mo or W, the gap in r²SCAN is typically 0 to 15% below the measured edge of absorption, by our tests.", "With spin–orbit coupling a gap in r²SCAN is usually too narrow, so it needn't be nearer the real one than the gap without."], "caution": "Some of these results are doubtful; see the notes after them.", "structure": {"cell": {"a": 5.8, "c": 11.85}, "sites": [["Ba", "1a", 0, 0, 0], ["Ba", "2d", "1/3", "2/3", 0.2114], ["Ba", "2d", "1/3", "2/3", 0.5681], ["Ta", "2c", 0, 0, 0.3137], ["Ta", "2d", "1/3", "2/3", 0.8962], ["O", "3e", 0.5, 0, 0], ["O", "6i", 0.1633, 0.8367, 0.3859], ["O", "6i", 0.1689, 0.8311, 0.8093]], "relaxed_in": "r²SCAN", "starting_structure": "a measured one from the Crystallography Open Database"}, "values": {"host_band_gap_eV": 4.53, "stable_charges": [1, 0], "further_charges_may_be_stable": true, "transition_levels": [{"charges": "+1/0", "above_valence_band_eV": 4.16, "below_conduction_band_eV": 0.37, "kind": "electron localised at the defect"}], "formation_energy_with_fermi_level_at_valence_band_top_eV": {"+1": -3.59, "0": 0.57}, "formation_energy_with_fermi_level_in_mid_gap_eV": -1.33, "growth_for_these_energies": {"favours_the_defect": "most", "chemical_potentials_from_elements_at_0_K_eV": {"F": -5.16, "O": -4.56}, "in_equilibrium_with": ["elemental Ta", "solid BaF₂ from the Materials Project", "solid Ba₃Ta₅O₁₅ from the Materials Project"]}, "unpaired_electrons": {"+1": 0, "0": 1}, "capture_of_a_carrier": {"charge_before": 0, "captures": "hole", "zero_phonon_line_eV": 4.16, "relaxation_energy_eV": 0.64, "mean_phonon_energy_meV": 81, "huang_rhys_factor": 7.9, "classical_barrier_to_nonradiative_capture_eV": 4.85, "emission_peak_if_radiative_eV": 3.52, "emission_width_at_300_K_eV": 0.56}}, "ground_state": {"method": "r²SCAN", "program": "our DFT code", "energy_above_hull_meV_per_atom": 0, "magnetic_order": "none"}, "notes_on_the_results": {"notes": ["Aligned by the mean electrostatic potential, HSE06's valence-band top lies 0.70 eV below r²SCAN's, and its conduction-band bottom 0.24 eV above r²SCAN's, whose gap is 3.58 eV with the supercell's settings. These values leave out spin–orbit coupling, which narrows the ground state's gap by 0.11 eV. Unless it is said below, a deep level stays put while those edges move, so its depth changes by that edge's shift.", "The formation energies and levels are from single points in our DFT code with r²SCAN, at the same k-point, on the structures that VASP relaxed: the perfect cell's and the defect's at a charge of +1, and also as the trapped electron distorts it. The elements' energies are our DFT code's too, as the chemical potentials are. The structures, the spins, the orbitals that decide which states count and the relaxation that follows a capture are VASP's. So are r²SCAN's own gap and band edges above, and the energy by which the perfect crystal traps a carrier, which therefore compares only roughly with the energies here.", "At the level (+1/0) the electron is localised on a single Ta (one with 6 O neighbours). Its energy is taken from the orbital that it fills, in the distorted cell with that orbital empty, since r²SCAN would spread it out, and moves with the conduction-band bottom from r²SCAN to HSE06. It isn't known whether the defect can turn negative, since no starting structure put a second electron into the first one's distortion.", "At a charge of +1, it has 1 Ta at 2.04 Å and 2 Ba at 2.72 to 2.84 Å, where O had 1 Ta at 1.85 Å and 2 Ba at 2.68 to 2.75 Å. At a charge of 0 the defect has the localised electron. 53% of its orbital is on one Ta, with 21% in all on three more Ta nearby. The first Ta's 6 bonds to O, of 1.94 to 2.06 Å, lengthen by between 0.00 and 0.07 Å.", "At a charge of 0 the defect can capture a hole from the valence-band top, which frees 4.16 eV. The atoms then move, by 1.3 amu^½ Å in mass-weighted distance, and give 0.64 eV to phonons, so the emission peaks at 3.52 eV. Of that relaxation, 0.31 eV is the correction for the cell's size, mostly for the ions' polarisation beyond it. The motion and its forces are only those within the cell. By the forces that set off that motion, the phonons' mean energy is 81 meV, and so the Huang–Rhys factor is 7.9. That makes the band 0.54 eV wide at half its height in the cold, and 0.56 eV at 300 K. The two states' parabolas cross 4.9 eV up, which is the classical barrier to capture without light. Any error in HSE06's gap passes into these energies. Stiff modes rule the phonons' mean energy, so the Huang–Rhys factor is a lower bound. The hole is taken from its band's edge, though by this method it first traps itself in this crystal, by 0.68 eV, which would lower the zero-phonon line by as much. In our tests in GaN, this method's emission peaks were 0.15 to 0.9 eV too low.", "At a charge of −1 the extra electrons spread widely from each of the search's usual starting structures that settled in PBEsol, whose conduction band lies too low. So three distorted starting structures were relaxed again at a k-point where that band lies 0.18 eV higher. None gave a settled structure with those electrons localised in the gap. A DX centre isn't ruled out.", "By this method an electron also traps itself in the perfect crystal, by perhaps 0.23 eV, so no more than the rest of its depth binds it to the defect.", "F₂ and O₂ are taken as no richer than at 1000 K and 1 bar, and all else is at 0 K. With the Fermi level less than 3.59 eV above the valence-band top its energy is below zero, so it would form until it had pushed the Fermi level back."]}, "run_times": {"this_property": ["Our DFT code, HSE06 single point with band energies (24 atoms, 36 k-points, bands at 1 k-point): 71 s on 16 vCPUs (AMD EPYC).", "Our DFT code, r²SCAN single point with band energies, 2 runs (24 atoms, 75 k-points): 15 s (bands at 4 k-points) and 20 s (bands at 13 k-points) on 4 vCPUs.", "Our DFT code, r²SCAN DFPT Γ-point phonons, permittivity and Born charges with their ground state (24 atoms, 36 k-points, further k-points of its own for the field's response): 56 s on 16 vCPUs (AMD EPYC).", "pydefect, finite-size charge corrections, 12 runs: 2 to 5 s each on 4 vCPUs, summing to 32 s.", "Our DFT code, r²SCAN single point, 3 runs (72 atoms, 1 k-point): from 18 s to 40 s (charged cell) on 4 vCPUs (Intel Xeon), summing to 97 s.", "Its runs, timed or not, include those on the perfect crystal, and any on an element, but not those behind its hull of competing phases."]}}